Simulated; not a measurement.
{"formula": "CuSn", "space_group": "P6_3/mmc", "property": "electron–phonon coupling and superconductivity", "method": {"name": "Harmonic phonons and their coupling to the electrons by linear response in PBEsol, with spin–orbit coupling, and then the isotropic Eliashberg equations, with an assumed μ* of 0.13, the conventional value (arXiv:cond-mat/9604124), which we take at the phonons' root mean square energy", "program": "dft", "known_error": "In our tests on 11 heavy superconductors it gave 0.4 to 3.4 times the measured transition temperatures, and typically 0.8 times."}, "notes": ["The mesh of phonons stands for a supercell 12 Å wide. The electrons' smearing of 0.4 eV, with which the phonons were calculated, can hide a weak charge-density wave. For the sums over the Fermi surface, the phonons and their coupling were interpolated onto a much denser mesh.", "A transition temperature of zero means that none was found down to 0.1 K.", "It's in PBEsol since we don't run r²SCAN's linear response with spin–orbit coupling.", "The remaining notes are on the crystal's structure and ground state.", "r²SCAN puts grey tin, the reference for Sn, about 0.1 eV per atom too far below white tin, the metal (against the real difference in Mehl et al., arXiv:2010.07168). So a metal's formation energy can be about 0.1 eV too high for each Sn atom, as our fit to measured intermetallics also finds, with a wide scatter. That changes its energy above the hull only where elemental Sn is a competing phase."], "caution": "Some of these results are doubtful; see the notes after them.", "structure": {"cell": {"a": 4.135, "c": 5.021}, "sites": [["Cu", "2a", 0, 0, 0], ["Sn", "2c", "1/3", "2/3", 0.25]], "relaxed_in": "r²SCAN", "starting_structure": "a calculated one from the Materials Project"}, "values": {"electron_phonon_coupling_lambda": 0.32, "lambda_by_the_element_that_moves": {"Cu": 0.12, "Sn": 0.21}, "three_lowest_branches_share_of_lambda_percent": 45, "most_strongly_coupled_share_of_the_zone_that_gives_half_of_lambda_percent": 43, "superconducting_temperature_K": 0.0, "superconducting_temperature_at_other_mu_star_K": {"0.10": 0.11, "0.16": 0}, "superconducting_temperature_anisotropic_K": 0.0, "sommerfeld_coefficient_with_phonon_enhancement_mJ_per_K2_per_mol_of_formula_units": 2.0, "states_of_both_spins_at_fermi_level_per_eV_per_atom": 0.32, "plasma_energy_eV": 8.1, "root_mean_square_fermi_speed_1e6_m_per_s": 1.2, "coupling_weighted_logarithmic_mean_phonon_energy_meV": 11, "coupling_weighted_root_mean_square_phonon_energy_meV": 14, "lambda_times_mean_square_phonon_energy_meV2": 60, "phonon_energy_below_which_half_of_lambda_lies_meV": 12, "highest_phonon_energy_meV": 30}, "measured": ["Measured on Cu50Sn50 (amorphous, metallic glass): superconducting temperature 3.01 K.", "Measured on Cu50Sn50 (amorphous, metallic glass): superconducting temperature 3 K."], "ground_state": {"method": "r²SCAN", "program": "dft", "energy_above_hull_meV_per_atom": 11, "magnetic_order": "none"}, "notes_on_the_results": {"notes": ["The values aren't for the structure given, but for the one to which it relaxes again in PBEsol without spin–orbit coupling, where its volume is 1.7% smaller.", "With an eighth of the points on the mesh for the Fermi surface, λ comes out within 1%. The full mesh's density of states is within 3% of the converged one. The phonons' own mesh wasn't refined. The phonons were calculated directly at none of the wavevectors that would double the primitive cell, so an instability there could be missed."]}, "run_times": {"this_property": ["PBEsol single point (4 atoms, 180 k-points): 6 s on 4 vCPUs (Intel Xeon Platinum 8488C).", "PBEsol relaxation, 2 runs (4 atoms, 5 steps): 5 s (648 k-points) and 12 s (3,584 k-points) on 4 vCPUs (AMD EPYC 9R45).", "PBEsol+SOC DFPT electron–phonon coupling with its ground state, Boltzmann resistivity and Eliashberg equations (4 atoms, 9×9×9 k-mesh, 3×3×3 q-mesh, 20×20×20 fine k- and q-mesh): 19 min on 60 vCPUs (Intel Xeon).", "Together these used 19 vCPU-hours."]}}